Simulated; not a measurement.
{"formula": "Ca4MgAg5", "space_group": "P4/mmm", "property": "plasma frequency and Fermi velocity", "method": {"name": "r²SCAN", "program": "The DFT code and BoltzTraP2 26.3.1", "known_error": "In our tests on 28 metals, its plasma frequencies missed the measured ones by 13% in the median and were mostly too high, most of all in the magnets Fe and FeSn, at 1.7 and 2.6 times the measured."}, "notes": ["BoltzTraP2 interpolated the bands from 570 irreducible k-points. The sums over the Fermi surface are at 300 K, without spin–orbit coupling. The plasma frequency is Drude's, unscreened. All electrons are taken to have one mean free path λ, which isn't calculated. Correlations that make electrons heavier are left out."], "structure": {"cell": {"a": 3.609, "c": 18.134}, "sites": [["Ca", "2g", 0, 0, 0.1882], ["Ca", "2g", 0, 0, 0.3959], ["Mg", "1a", 0, 0, 0], ["Ag", "1d", 0.5, 0.5, 0.5], ["Ag", "2h", 0.5, 0.5, 0.0804], ["Ag", "2h", 0.5, 0.5, 0.2919]], "relaxed_in": "r²SCAN", "starting_structure": "a calculated one from the Alexandria database"}, "values": {"plasma_frequency_eV": 5.8, "rms_fermi_velocity_1e5_m_per_s": 6.96, "resistivity_times_mean_free_path_1e-16_ohm_m2": 11.7, "lowest_plasma_frequency_eV": 5.67, "highest_plasma_frequency_eV": 6.05, "resistivity_times_mean_free_path_along_best_axis_1e-16_ohm_m2": 11.0, "resistivity_times_mean_free_path_along_worst_axis_1e-16_ohm_m2": 12.1}, "ground_state": {"method": "r²SCAN", "program": "dft", "energy_above_hull_meV_per_atom": 37, "magnetic_order": "none"}, "notes_on_the_results": {"notes": ["The plasma frequency is 5.67 eV in the ab plane and 6.05 along c, with a root mean square of 5.80. On their own k-mesh, these sums have 0.63 states per eV and atom at the Fermi level.", "The resistivity times λ is 12.1 × 10⁻¹⁶ Ω m² in the ab plane and 11.0 along c, with a harmonic mean of 11.7."]}, "run_times": {"this_property": ["r²SCAN single point with band energies (10 atoms, 256 k-points, bands at 45 k-points): 21 s on 4 vCPUs (AMD EPYC).", "r²SCAN single point with band energies, 6 runs (10 atoms, 256 k-points): from 11 s (bands at 108 k-points) to 23 s (bands at 570 k-points) on 16 vCPUs (AMD EPYC), summing to 1.8 min.", "BoltzTraP2, band interpolation and Boltzmann transport, 4 runs (10 atoms, 8 bands): from 16 s (45 irreducible k-points) to 24 s (242 irreducible k-points) on 4 vCPUs (AMD EPYC), summing to 78 s.", "Together these used 35 vCPU-minutes."]}}